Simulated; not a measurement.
{"formula": "ScTiCo2Sb2", "space_group": "Pmn2_1", "property": "electric field gradients and quadrupole couplings", "method": {"name": "r²SCAN", "program": "dft", "known_error": "In our tests on 74 crystals, none a known magnet or with a U, 83 quadrupole couplings lay typically 10% from the measured ones, but small ones can be far off, and in four salts with nearly degenerate d orbitals Fe's Mössbauer splittings were mostly 1.6 to 3 times too large."}, "notes": ["The gradients are for atoms at rest. Vzz is the tensor's principal value of largest size. A coupling is the size of eQVzz/h, for the isotope's tabulated quadrupole moment Q (Stone, IAEA, INDC(NDS)-0833, 2021). A site's number counts its element's sites in the structure's order.", "Spin–orbit coupling is left out, which can move the gradients at and beside Sb. In our tests it moved some heavy elements' by next to nothing, and Bi's in Bi₂Se₃ by over half.", "The gradients are those of the magnetic state, whose order, uneven filling of the orbitals or slight distortion can give a site a gradient or an asymmetry that the structure's symmetry forbids. Where it makes a site's atoms differ, the largest is given. An NQR line leaves out the hyperfine field of that order, which would split it.", "The remaining notes are on the crystal's structure and ground state.", "r²SCAN puts the magnetic metals Cr, Fe and Co too low in energy beside many of their compounds, so one that has been made can seem unstable, most of all where that element is among its competing phases."], "caution": "Some of these results are doubtful; see the notes after them.", "values": {"sites": {"Sc": {"Vzz_1e21_V_per_m2": 0.26, "asymmetry": 0.93, "isotope": "45Sc", "quadrupole_coupling_size_MHz": 1.36, "highest_NQR_line_MHz": 0.265}, "Ti": {"Vzz_1e21_V_per_m2": -0.32, "asymmetry": 0.58, "isotope": "49Ti", "quadrupole_coupling_size_MHz": 1.92, "highest_NQR_line_MHz": 0.398}, "Co1": {"Vzz_1e21_V_per_m2": -1.11, "asymmetry": 0.16, "isotope": "59Co", "quadrupole_coupling_size_MHz": 11.3, "highest_NQR_line_MHz": 2.41}, "Co2": {"Vzz_1e21_V_per_m2": 1.15, "asymmetry": 0.02, "isotope": "59Co", "quadrupole_coupling_size_MHz": 11.6, "highest_NQR_line_MHz": 2.5}, "Sb1": {"Vzz_1e21_V_per_m2": -3.01, "asymmetry": 0.65, "Vzz_axis": "at 28° to its shortest bond (to Co)", "isotope": "121Sb", "quadrupole_coupling_size_MHz": 39.6, "highest_NQR_line_MHz": 11.1}, "Sb2": {"Vzz_1e21_V_per_m2": 3.02, "asymmetry": 0.09, "Vzz_axis": "at 82° to its shortest bond (to Co)", "isotope": "121Sb", "quadrupole_coupling_size_MHz": 39.7, "highest_NQR_line_MHz": 11.9}}}, "structure": {"cell": {"a": 4.22, "b": 8.429, "c": 5.965}, "sites": [["Sc", "2a", 0, 0.1269, 0], ["Ti", "2a", 0, 0.6234, 0.0103], ["Co", "2a", 0, 0.3831, 0.2626], ["Co", "2a", 0, 0.8633, 0.242], ["Sb", "2a", 0, 0.1284, 0.4978], ["Sb", "2a", 0, 0.6218, 0.5138]], "relaxed_in": "r²SCAN", "starting_structure": "a calculated one from the Open Quantum Materials Database"}, "ground_state": {"method": "r²SCAN", "program": "dft", "energy_above_hull_meV_per_atom": 83, "magnetic_order": "ferromagnetic", "kind_of_order_is_decided_in_this_method": false}, "notes_on_the_results": {"notes": ["By Löwdin's projections, Sb1's p orbital along the axis of Vzz holds 1.31 electrons, and the two across it 1.29 each on average; Sb2's p orbital along the axis of Vzz holds 1.28 electrons, and the two across it 1.29 each on average. These counts move charge from anions to cations, so they compare only between sites with like neighbours, and to about 0.03 electron. In our tests an imbalance of under 0.2 electron followed the gradient poorly.", "At Sc, Ti, Co1 and Co2, a coarser mesh of k-points may change the gradient by up to a quarter, or by 0.04 × 10²¹ V/m² where it is small.", "Where the asymmetry is near 1, Vzz's sign and axis say little.", "The remaining notes are on the crystal's structure and ground state.", "The magnetic order is undecided, since the lowest states are too close to rank with confidence. DFT often gives a metal weak moments that the real one lacks, so this one's may not be real."]}, "run_times": {"this_property": ["r²SCAN single point with electric field gradients, 2 runs (12 atoms, spin-polarised): 1.8 min (420 k-points) and 3.2 min (880 k-points) on 16 vCPUs (AMD EPYC).", "r²SCAN single point (12 atoms, 432 k-points, spin-polarised): 1.9 min on 16 vCPUs (AMD EPYC).", "Together these used 1.8 vCPU-hours."]}}